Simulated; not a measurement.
{"formula": "C8H8INO4S", "space_group": "P-1", "property": "band gap", "method": {"name": "HSE06, without phonons or spin–orbit coupling, but for the values that name the coupling", "program": "dft", "known_error": "In our tests on crystals of molecules or rare-gas atoms, HSE06's gap was 2 to 4.6 eV narrower than our G₀W₀'s and 3.8 narrower than one measured band gap, though 0.3 above one edge of absorption."}, "notes": ["The change that spin–orbit coupling makes to the gap is from HSE06 made self-consistent with it.", "Coordinates of k are in the reciprocal axes of the conventional cell."], "values": {"band_gap_eV": 4.45, "gap_type": "indirect, but nearly direct", "valence_top_at": "zone-boundary point k = (0.5, 0.5, 0.5)", "conduction_bottom_at": "zone-boundary point k = (0.5, 0, 0)", "least_direct_gap_eV": 4.47, "least_direct_gap_at": "zone-boundary point k = (0.5, 0, 0)", "band_gap_with_spin_orbit_eV": 4.37, "gap_type_with_spin_orbit": "direct, or nearly so", "least_direct_gap_with_spin_orbit_eV": 4.37}, "structure": {"cell": {"a": 5.474, "b": 7.95, "c": 11.859, "alpha": 82.61, "beta": 84.59, "gamma": 89.27}, "sites": [["C", "2i", 0.0028, 0.1203, 0.1439], ["C", "2i", 0.0473, 0.2155, 0.7556], ["C", "2i", 0.1402, 0.8297, 0.1578], ["C", "2i", 0.1421, 0.204, 0.4217], ["C", "2i", 0.1656, 0.9978, 0.1088], ["C", "2i", 0.1882, 0.9248, 0.7724], ["C", "2i", 0.2122, 0.0917, 0.722], ["C", "2i", 0.2688, 0.3571, 0.3537], ["H", "2i", 0.024, 0.2509, 0.105], ["H", "2i", 0.1867, 0.9634, 0.4595], ["H", "2i", 0.1825, 0.5698, 0.4391], ["H", "2i", 0.3162, 0.8299, 0.7455], ["H", "2i", 0.3108, 0.0335, 0.0419], ["H", "2i", 0.2835, 0.3368, 0.2638], ["H", "2i", 0.3596, 0.1283, 0.6564], ["H", "2i", 0.4552, 0.3622, 0.3783], ["O", "2i", 0.0617, 0.792, 0.5253], ["O", "2i", 0.1304, 0.5376, 0.7714], ["O", "2i", 0.2746, 0.0664, 0.4162], ["O", "2i", 0.2962, 0.4125, 0.5987], ["N", "2i", 0.1537, 0.518, 0.3674], ["S", "2i", 0.1, 0.4259, 0.6875], ["I", "2i", 0.3932, 0.6571, 0.0934]], "relaxed_in": "r²SCAN+rVV10", "starting_structure": "a measured one from the Crystallography Open Database"}, "ground_state": {"method": "r²SCAN+rVV10", "program": "dft", "energy_above_hull_meV_per_atom": 259, "band_gap_eV": 3.72, "band_gap_with_spin_orbit_eV": 3.62, "magnetic_order": "none"}, "notes_on_the_results": {"notes": ["The remaining notes are on the crystal's structure and ground state.", "Its volume ends 6% smaller than in the measured structure from which it began. The calculation leaves out thermal and zero-point expansion."]}, "run_times": {"this_property": ["HSE06 single point with band energies, 2 runs (46 atoms, 12 k-points): 37 s (bands at 4 k-points) and 37 s (bands at 2 k-points) on 16 vCPUs (Intel Xeon).", "HSE06+SOC single point with band energies (46 atoms, 12 k-points, bands at 2 k-points): 2.4 min on 32 vCPUs (Intel Xeon).", "Together these used 97 vCPU-minutes."]}}